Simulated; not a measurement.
{"formula": "Cs2SbBr6Cl", "space_group": "Fm-3m", "property": "effective masses", "method": {"name": "r²SCAN+rVV10 without spin–orbit coupling or phonons, as the bare bands' conductivity masses, averaged over each edge's carriers at 300 K", "program": "The DFT code and BoltzTraP2 26.3.1"}, "notes": ["The distance to the next band is the least at one k-point, among the states within 0.1 eV of the edge.", "Spin–orbit coupling splits a degenerate valence top, and in our tests on nine cubic crystals made the holes' density-of-states mass 1.8 times lighter."], "caution": "Some of these results are doubtful; see the notes after them.", "structure": {"cell": {"a": 11.29}, "sites": [["Cs", "8c", 0.25, 0.25, 0.25], ["Sb", "4a", 0, 0, 0], ["Br", "24e", 0.2319, 0, 0], ["Cl", "4b", 0.5, 0.5, 0.5]], "relaxed_in": "r²SCAN+rVV10", "starting_structure": "a calculated one from the Alexandria database"}, "values": {"electron_mass_mₑ": 0.24, "electron_density_of_states_mass_mₑ": 0.23, "effective_density_of_conduction_states_at_300_K_per_cm3": 2.7e+18, "conduction_bottom_at": "Γ", "distance_to_the_next_conduction_band_eV": 3.87, "hole_mass_mₑ": 0.68, "hole_density_of_states_mass_mₑ": 6.7, "effective_density_of_valence_states_at_300_K_per_cm3": 4.3e+20, "valence_top_at": "L", "distance_to_the_next_valence_band_eV": 0.0}, "ground_state": {"method": "r²SCAN+rVV10", "program": "dft", "energy_above_hull_meV_per_atom": 80, "magnetic_order": "none"}, "notes_on_the_results": {"notes": ["Two bands meet at the valence top, to within 5 meV.", "The gap of these bands, 0.46 eV, is well under HSE06's with spin–orbit coupling, 0.86, so a light band's mass is probably too light.", "The remaining notes are on the crystal's structure and ground state.", "In r²SCAN+rVV10, a gap as narrow as this crystal's is often half the real one, or less."], "on_the_method": {"known_error": "These bands' gap is far from HSE06's, which our tests don't cover, and a light band's mass can then be off by a factor of two or more."}}, "run_times": {"this_property": ["r²SCAN+rVV10 single point with band energies, 2 runs (10 atoms, 4×4×4 k-mesh): 9 s (bands at 1 k-point) and 13 s (bands at 16 k-points) on 4 vCPUs (Intel Xeon).", "r²SCAN+rVV10 single point with band energies, 5 runs (10 atoms, 4×4×4 k-mesh): from 8 s (bands at 96 k-points) to 28 s (bands at 320 k-points) on 16 vCPUs (Intel Xeon), summing to 85 s.", "BoltzTraP2, band interpolation and Boltzmann transport (10 atoms, 3 bands, 456 irreducible k-points): 9 s on 4 vCPUs (AMD EPYC).", "Together these used 25 vCPU-minutes."]}}